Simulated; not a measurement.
{"formula": "Ca2Rh2Tl3", "space_group": "C2/m", "property": "Bader charges", "method": {"name": "r²SCAN, with Bader's analysis of the density", "program": "our DFT code", "known_error": "In our tests on over 100 crystals, our DFT code's and VASP's mean charges of an element differed by 0.01 e in the median, and by about 0.3 e at most, in perchlorates, where our DFT code's match a calculation with all the electrons."}, "notes": ["A Bader charge is not an oxidation state: in a salt it's usually smaller, and in an alloy it also counts how the atoms share the space.", "Our own script averages the atoms' charges, and gives any maximum of the density on a bond between two like atoms of a non-metal or metalloid to those atoms.", "Electrons between the atoms, as in an electride, count as an atom's unless the density has a maximum there.", "The values leave out spin–orbit coupling."], "structure": {"cell": {"a": 10.398, "b": 4.273, "c": 7.775, "beta": 111.14}, "sites": [["Ca", "4i", 0.35, 0, 0.2123], ["Rh", "4i", 0.3676, 0, 0.8001], ["Tl", "2a", 0, 0, 0], ["Tl", "4i", 0.1338, 0, 0.4512]], "relaxed_in": "r²SCAN", "starting_structure": "a calculated one from the Open Quantum Materials Database"}, "values": {"mean_charges_e": {"Ca": 1.37, "Rh": -0.95, "Tl": -0.28}, "mean_basin_volumes_Å3": {"Ca": 14.7, "Rh": 25.1, "Tl": 27.2}}, "ground_state": {"method": "r²SCAN", "program": "our DFT code", "energy_above_hull_meV_per_atom": 4, "magnetic_order": "none"}, "run_times": {"this_property": ["Our DFT code, r²SCAN single point with Bader charges (7 atoms, 576 k-points): 13 s on 16 vCPUs (Intel Xeon)."]}}